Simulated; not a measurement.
{"formula": "Fe2NiIr", "space_group": "Pmmm", "property": "relaxed structure and formation energy", "method": {"name": "r²SCAN", "program": "dft", "known_error": "On magnetic metals in our tests, it missed measured formation enthalpies by 0.08 eV per atom and volumes by 2% on average. Its competing phases and elements may have used any of our builds. Put on one zero, their energies agreed within 0.13 meV per atom in nine of ten, but about one magnetic run in fifty ended in another state."}, "notes": ["A learned potential took the relaxation's first steps, and DFT finished it. No distortion of lower symmetry was looked for, except any that an order of spins or orbitals brings, so the crystal may be unstable against one.", "The values with spin–orbit coupling rest on a further run, with no atom moved and the spins started along c. All the others leave it out.", "The hull is built from a list of measured and predicted phases of these elements, in the same method. Most of those were relaxed by a learned potential and then loosely by DFT, which in a few left the potential's cell as it was.", "In our tests the cohesive energies of 22 transition metals missed by 0.4 eV per atom on average, and a compound carries its elements' errors in proportion.", "The states at the Fermi level are averaged over about 0.1 eV.", "The formation energy is relative to ferromagnetic bcc Fe, ferromagnetic fcc Ni and fcc Ir.", "Our list of phases has no other structure of this formula, so none was compared.", "r²SCAN puts the magnetic metals Cr, Fe and Co too low in energy beside many of their compounds, so one that has been made can seem unstable, most of all where that element is among its competing phases. In our tests, the formation energies of CoSb, Co₂P, Zr₂Co, HfCo₂, FeGe, FeSi and Cr₃Si lay about 0.1 to 0.2 eV per atom above measured ones, but those of Pt's alloys with Cr or Fe (CrPt₃, FePt, FePt₃ and Fe₃Pt) lay about as far below.", "r²SCAN can give a metal moments that are too large, or that the real one lacks, and can choose the wrong order."], "values": {"formation_energy_eV_per_atom": -0.092, "energy_above_hull_meV_per_atom": 73, "cohesive_energy_eV_per_atom": 5.37, "band_gap_eV": 0.0, "states_at_fermi_level_per_eV_per_atom": 0.7, "unenhanced_sommerfeld_coefficient_mJ_per_K2_per_mol_of_atoms": 1.66, "density_g_per_cm3": 12.0, "volume_Å3_per_atom": 12.55, "magnetic_order": "antiferromagnetic", "kind_of_order_is_decided_in_this_method": true, "net_moment_μB_per_formula_unit": 0.0, "formation_energy_with_spin_orbit_eV_per_atom": -0.09, "band_gap_with_spin_orbit_eV": 0.0, "states_at_fermi_level_with_spin_orbit_per_eV_per_atom": 0.71, "dimensions_of_bonding": 3, "is_polar": false, "nearest_neighbours_Å": {"Fe–Ni": 2.55, "Fe–Ir": 2.58}, "neighbours": {"Fe": "4 Ni at 2.55 Å, 4 Ir at 2.58 Å and 4 Fe (1 at 2.63, 1 at 2.73 and 2 at 2.77 Å) [cuboctahedron]", "Ni": "8 Fe at 2.55 Å, 2 Ir at 2.68 Å and 2 Ni at 2.77 Å [cuboctahedron]", "Ir": "8 Fe at 2.58 Å, 2 Ni at 2.68 Å and 2 Ir at 2.77 Å [cuboctahedron]"}, "lowest_mixture_of_other_formulas": [{"formula": "FeIr", "space_group": "Pm-3m", "share_of_atoms": 0.333, "formation_energy_eV_per_atom": -0.2, "structure_is_by_analogy": true}, {"formula": "Fe3Ir", "space_group": "P4/mmm", "share_of_atoms": 0.333, "formation_energy_eV_per_atom": -0.164, "structure_is_by_analogy": true}, {"formula": "FeNi3", "space_group": "Pm-3m", "share_of_atoms": 0.333, "formation_energy_eV_per_atom": -0.13, "structure_is_from": "the Materials Project"}], "energy_above_that_mixture_meV_per_atom": 73}, "structure": {"cell": {"a": 2.767, "b": 3.39, "c": 5.351}, "sites": [["Fe", "2q", 0, 0, 0.2453], ["Ni", "1f", 0.5, 0.5, 0], ["Ir", "1h", 0.5, 0.5, 0.5]], "relaxed_in": "r²SCAN", "before_relaxation": {"source": "a calculated one from the Alexandria database", "space_group": "Pmmm", "cell": {"a": 2.625, "b": 3.622, "c": 5.194}, "sites": [["Fe", "2q", 0, 0, 0.2422], ["Ni", "1f", 0.5, 0.5, 0], ["Ir", "1h", 0.5, 0.5, 0.5]]}}, "run_times": {"relaxation_and_ground_state": ["The learned potential PET-OMat, first guess at the structure, which DFT may not use (4 atoms): 11 s on 4 vCPUs (AMD EPYC).", "r²SCAN single point, 31 runs: from 7 s (4 atoms, 630 k-points, light settings) to 32 s (8 atoms, 320 k-points, spin-polarised, light settings) on 4 vCPUs (Intel Xeon), summing to 10 min.", "r²SCAN single point, 5 runs (spin-polarised): from 14 s (16 atoms, 180 k-points, light settings) to 28 s (8 atoms, 2,048 k-points) on 16 vCPUs (Intel Xeon), summing to 1.8 min.", "r²SCAN relaxation, 15 runs (spin-polarised): from 9 s (8 atoms, 400 k-points, 2 steps) to 59 s (4 atoms, 4,284 k-points, 5 steps) on 16 vCPUs (Intel Xeon), summing to 7.6 min.", "r²SCAN single point with band energies (8 atoms, 2,048 k-points, bands at 387 k-points, spin-polarised): 43 s on 16 vCPUs (Intel Xeon).", "r²SCAN single point with density of states (8 atoms, 297 k-points, 2,376-point k-mesh for the density of states, spin-polarised): 19 s on 16 vCPUs (Intel Xeon).", "r²SCAN+SOC single point with density of states (8 atoms, 297 k-points, 2,376-point k-mesh for the density of states): 62 s on 16 vCPUs (Intel Xeon).", "Together these used 3.8 vCPU-hours."]}}